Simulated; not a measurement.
{"formula": "V2Ni6Ru", "space_group": "C2/m", "property": "relaxed structure and formation energy", "method": {"name": "r²SCAN", "program": "dft", "known_error": "On magnetic metals in our tests, it missed measured formation enthalpies by 0.08 eV per atom and volumes by 2% on average. Its competing phases and elements may have used any of our builds. Put on one zero, their energies agreed within 0.13 meV per atom in nine of ten, but about one magnetic run in fifty ended in another state."}, "notes": ["A learned potential took the relaxation's first steps, and DFT finished it. No distortion of lower symmetry was looked for, except any that an order of spins or orbitals brings, so the crystal may be unstable against one.", "The hull is built from a list of measured and predicted phases of these elements, in the same method. Most of those were relaxed by a learned potential and then loosely by DFT, which in a few left the potential's cell as it was.", "In our tests the cohesive energies of 22 transition metals missed by 0.4 eV per atom on average, and a compound carries its elements' errors in proportion.", "The states at the Fermi level are averaged over about 0.1 eV.", "A label such as Ni1 counts that element's sites, in the structure's order.", "The formation energy is relative to bcc V, ferromagnetic fcc Ni and hcp Ru.", "Our list of phases has no other structure of this formula, so none was compared."], "caution": "Some of these results are doubtful; see the notes after them.", "values": {"formation_energy_eV_per_atom": -0.154, "energy_above_hull_meV_per_atom": 45, "cohesive_energy_eV_per_atom": 4.99, "band_gap_eV": 0.0, "states_at_fermi_level_per_eV_per_atom": 0.96, "unenhanced_sommerfeld_coefficient_mJ_per_K2_per_mol_of_atoms": 2.27, "density_g_per_cm3": 9.09, "volume_Å3_per_atom": 11.26, "magnetic_order": "ferrimagnetic", "kind_of_order_is_decided_in_this_method": false, "net_moment_μB_per_formula_unit": 1.76, "dimensions_of_bonding": 3, "is_polar": false, "nearest_neighbours_Å": {"V–Ni": 2.45, "Ni–Ni": 2.47, "V–Ru": 2.51}, "neighbours": {"V": "10 Ni at 2.45 to 2.59 Å and 2 Ru at 2.51 Å [cuboctahedron]", "Ni1": "8 Ni at 2.47 to 2.57 Å, 3 V (1 at 2.50 and 2 at 2.55 Å) and 1 Ru at 2.56 Å [cuboctahedron]", "Ni2": "5 Ni (2 at 2.47, 2 at 2.48 and 1 at 2.54 Å), 3 Ru (1 at 2.54 and 2 at 2.55 Å) and 4 V (2 at 2.54, 1 at 2.57 and 1 at 2.59 Å) [cuboctahedron]", "Ni3": "3 V (2 at 2.45 and 1 at 2.47 Å) and 9 Ni at 2.47 to 2.57 Å [cuboctahedron]", "Ru": "4 V at 2.51 Å and 8 Ni (2 at 2.54, 4 at 2.55 and 2 at 2.56 Å) [cuboctahedron]"}, "shortest_distances_of_other_pairs_Å": {"V–V": 3.5, "Ru–Ru": 3.5}, "lowest_mixture_of_other_formulas": [{"formula": "VNi3", "space_group": "I4/mmm", "share_of_atoms": 0.889, "formation_energy_eV_per_atom": -0.223, "structure_is_from": "the Materials Project"}, {"formula": "Ru", "share_of_atoms": 0.111}], "energy_above_that_mixture_meV_per_atom": 45}, "structure": {"cell": {"a": 8.159, "b": 3.497, "c": 7.601, "beta": 110.82}, "sites": [["V", "4i", 0.3312, 0, 0.7707], ["Ni", "4i", 0.0034, 0, 0.6647], ["Ni", "4i", 0.3324, 0, 0.1123], ["Ni", "4i", 0.3333, 0, 0.4467], ["Ru", "2a", 0, 0, 0]], "relaxed_in": "r²SCAN", "before_relaxation": {"source": "a calculated one from the Alexandria database", "space_group": "C2/m", "cell": {"a": 8.179, "b": 3.555, "c": 7.658, "beta": 110.19}, "sites": [["V", "4i", 0.3304, 0, 0.7705], ["Ni", "4i", 0.0015, 0, 0.6642], ["Ni", "4i", 0.3332, 0, 0.1104], ["Ni", "4i", 0.3342, 0, 0.446], ["Ru", "2a", 0, 0, 0]]}}, "notes_on_the_results": {"notes": ["The magnetic order is undecided, since the lowest states are too close to rank with confidence. DFT often gives a metal weak moments that the real one lacks, so this one's may not be real."]}, "run_times": {"relaxation_and_ground_state": ["The learned potential PET-OMat, first guess at the structure, which DFT may not use (9 atoms): 10 s on 4 vCPUs (AMD EPYC).", "r²SCAN single point, 2 runs (9 atoms): 18 s (98 k-points, spin-polarised) and 20 s (480 k-points, light settings) on 4 vCPUs (AMD EPYC).", "r²SCAN single point, 68 runs: from 12 s (9 atoms, 480 k-points, spin-polarised, light settings) to 35 s (9 atoms, 980 k-points, spin-polarised) on 16 vCPUs (AMD EPYC), summing to 21 min.", "r²SCAN relaxation, 2 runs (9 atoms, 6 steps): 16 s (480 k-points) and 25 s (384 k-points, spin-polarised) on 16 vCPUs (AMD EPYC).", "r²SCAN single point with band energies (9 atoms, 980 k-points, bands at 516 k-points, spin-polarised): 39 s on 16 vCPUs (AMD EPYC).", "Together these used 6.1 vCPU-hours."]}}